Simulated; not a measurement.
{"formula": "Ba4IrGa3", "space_group": "Pmm2", "property": "optical response and colour of a metal", "method": {"name": "r²SCAN", "program": "dft", "known_error": "In our tests on 21 metals, its reflectance near 633 nm missed the measured one by 4 percentage points in the median, but by 19 to 28 in copper, TiN and AuAl₂, and in an earlier test by 38 in VN."}, "notes": ["The spectrum is that of independent particles, without local fields or spin–orbit coupling. The free electrons' damping isn't calculated, but taken as 0.1 eV. The transitions between bands are smeared by 0.1 eV, and their lifetimes, which would smooth peaks and dips, are left out.", "A reflectance is a flat surface's at normal incidence, and the colour is that of its mirror reflection in daylight. They and ε are means over polarisations. The film is free-standing and has that mean ε, and the sunlight is AM1.5G. The sphere is far smaller than the wavelength, and a value for a range is a mean over photon energy. The dip is the lowest clear local minimum from 390 to 750 nm, and its place is only rough.", "The lowest plasmon is taken as the first energy at which ε₁ rises through zero with an ε₂ under 2, or under 5 if that zero is sharp. The strongest peak of energy loss can lie far higher. Over 8 eV ε₁ often grazes zero, so the plasmon can be many eV wide, and another zero could have counted. Its energy hasn't been tested against measurement."], "values": {"unscreened_plasma_energy_of_free_electrons_eV": 2.04, "least_unscreened_plasma_energy_over_polarisations_eV": 1.33, "polarisation_of_plasmon_and_onset": "along a", "lowest_plasmon_eV": 9.53, "interband_onset_eV": null, "reflectance_percent": {"450 nm": 46, "550 nm": 48, "633 nm": 47, "650 nm": 47}, "permittivity_at_633_nm": {"ε1": 1.7, "ε2": 14}, "dip_in_reflectance": {"wavelength_nm": 480, "reflectance_percent": 45}, "interband_ε2": {"0.5 eV": 41, "0.75 eV": 25, "1 eV": 20, "1.25 eV": 19, "1.5 eV": 15, "2 eV": 14, "3 eV": 8.3, "5 eV": 4.9}, "colour_CIELAB": {"L*": 75, "a*": -1, "b*": 2, "C*": 2}, "sunlight_absorbed_by_an_opaque_piece_percent": 51, "daylight_through_a_10_nm_film_percent": 33, "width_of_hyperbolic_range_eV": 0.0, "absorption_of_a_small_sphere_in_water_um2_per_um3": {"400 to 700 nm": 21, "700 to 1350 nm": 7.1}, "mean_interband_ε2_from_800_to_2500_nm": 22}, "structure": {"cell": {"a": 4.502, "b": 5.022, "c": 11.832}, "sites": [["Ba", "1a", 0, 0, 0], ["Ba", "1b", 0, 0.5, 0.4719], ["Ba", "1c", 0.5, 0, 0.7011], ["Ba", "1d", 0.5, 0.5, 0.1967], ["Ir", "1a", 0, 0, 0.2979], ["Ga", "1b", 0, 0.5, 0.7929], ["Ga", "1c", 0.5, 0, 0.3851], ["Ga", "1d", 0.5, 0.5, 0.9005]], "relaxed_in": "r²SCAN", "starting_structure": "a calculated one from the Alexandria database"}, "ground_state": {"method": "r²SCAN", "program": "dft", "energy_above_hull_meV_per_atom": 48, "magnetic_order": "none"}, "notes_on_the_results": {"notes": ["The free electrons' plasma energy is 2.04 eV (2.6 along a, 2.0 along b and 1.3 along c). The plasmon is given for light polarised along a, where the crystal conducts best. With the transitions between bands, the lowest plasmon lies at 9.53 eV, where that polarisation's ε₁ rises through zero and ε₂, with the free electrons' part, is 0.73.", "For light polarised along a, the ε₂ of the transitions between bands is already over 1 at 0.3 eV, the lowest energy that is looked at, so no onset is given. A clear window, in which it stays under 1 just above the plasmon, is looked for only where the plasmon lies under 5 eV.", "At 633 nm, by axis, ε is −4.1 + 17i along a, 5.6 + 12i along b and 3.5 + 14i along c. Depending on the polarisation, it reflects 56% along a, 40% along b and 44% along c, a contrast of 16 points.", "The absorption of a small sphere of it in water has no strong, clear peak between 0.5 and 5 eV, but rises to 103 μm² per μm³ by 5 eV. The sphere's plasmon needs ε₁ near −3.5 and a small ε₂.", "From 0.49 eV to 4.80 eV, ε₁ is negative for one polarisation and positive for another, and that is the widest of several such stretches. But to count as hyperbolic it has to be larger in size than ε₂ in both, and no such range is 0.05 eV wide. Within that stretch it comes nearest at 0.72 eV, where ε is −23 + 50i along a, −6.3 + 10i along b and 12 + 22i along c."]}, "run_times": {"this_property": ["r²SCAN single point with independent-particle optics (8 atoms, 240 k-points, 120-point k-mesh for the optics, 146 bands, k·p interpolation between the k-points): 1.7 min on 4 vCPUs (Intel Xeon)."]}}